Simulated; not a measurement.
{"formula": "MgF2", "space_group": "P4_2/mnm", "property": "the gap and the moments in a hybrid functional", "method": {"name": "a hybrid functional, starting from the crystal as relaxed in r²SCAN", "program": "dft", "settings": {"hybrid": "r2SCANh"}, "run_in": "r²SCANh", "as_run": ["The DFT code calculated the crystal as relaxed in r²SCAN, with no atom moved, in r²SCANh, which has 10% exact exchange at every range, with the rest of exchange and correlation from r²SCAN."], "in_general": "Bands and any moments are made self-consistent in the hybrid from the ground state's magnetic order, with atoms held and without spin–orbit coupling. The less a crystal screens, the more exact exchange it needs. In our tests against 125 nonmagnetic solids' measured gaps, HSE06 was mostly nearer where PBE0 gave under 5 eV, which averaged 0.5 too wide. PBE0 was nearer above. Beyond 6.5 eV both fell short. The DFT code gives the levels and the moments, and our own scripts find the band edges among them."}, "notes": ["The DFT code calculated the crystal as relaxed in r²SCAN, with no atom moved, in r²SCANh, which has 10% exact exchange at every range, with the rest of exchange and correlation from r²SCAN."], "values": {"band_gap_by_r²SCANh_in_eV": 9.16}, "structure": {"cell": {"a": 4.622, "c": 3.047}, "sites": [["Mg", "2a", 0, 0, 0], ["F", "4f", 0.3029, 0.3029, 0]], "relaxed_in": "r²SCAN", "starting_structure": "a measured one from the Crystallography Open Database"}, "notes_on_the_results": {"notes": ["Band gap (r²SCANh): 9.16 eV, direct, at Γ. r²SCAN's own gap is 8.07 eV, and direct."]}, "run_times": {"this_calculation": ["r²SCANh single point with band energies (6 atoms, 108 k-points, bands at 3 k-points): 7 s on 16 vCPUs (AMD EPYC)."]}}